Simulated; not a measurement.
{"series": "Responses to fields and strains: GaN with n Sr on cation sites and n Si on cation sites, in a cell of 48 formula units, stress-free", "what_changes": "the number n", "about": "These values are gathered from the members' own records, and the series may have further members that aren't given here. A pair of members is compared in the methods that have both. The methods disagree on it if two put it in opposite orders, each by more than any stated margin, and it's otherwise too close to tell if one is within that margin. Signs are counted likewise. A percentage is null where the mean size is within the margin. Agreement between methods doesn't show that they're right.", "quantities": [{"quantity": "the wurtzite phase's static permittivity along c", "methods_and_checks": ["DFT, for one domain at 0 K, from structures that the learned potential PET-MAD proposed. Each functional has its own relaxations. Against measurements, the static permittivity of stress-free cells in r²SCAN+rVV10 had errors of +0 to +1% (2 values) in GaN."], "members": [{"member": "n = 0 (Ga48N48)", "r²SCAN+rVV10": 10.54, "r²SCAN": 10.63, "PBEsol": 11.19, "LDA": 10.7, "HSE06": 10.28}, {"member": "n = 2 (Ga44Sr2Si2N48)", "r²SCAN+rVV10": 10.97, "r²SCAN": 11.05, "PBEsol": 11.64, "LDA": 11.16, "HSE06": 10.66}, {"member": "n = 4 (Ga40Sr4Si4N48)", "r²SCAN+rVV10": 12.28, "r²SCAN": 12.22, "PBEsol": 12.94, "LDA": 12.44, "HSE06": 11.5}, {"member": "n = 8 (Ga32Sr8Si8N48)", "note": "No value in r²SCAN+rVV10. It had 1 of its 24 columns turn over."}, {"member": "n = 12 (Ga24Sr12Si12N48)", "r²SCAN+rVV10": 15.24, "r²SCAN": 18.89, "PBEsol": 15.74, "LDA": 15.15, "HSE06": 16.03}], "agreement": {"margin": 0.05, "all methods": {"on_each_member's_sign": {"agree": 4, "disagree": 0}, "on_each_pair's_order": {"agree": 6, "disagree": 0}}, "r²SCAN against r²SCAN+rVV10": {"on_each_member's_sign": {"agree": 4, "disagree": 0}, "on_each_pair's_order": {"agree": 6, "disagree": 0}, "mean_difference": 0.94, "mean_absolute_difference_as_percent_of_the_mean_size": 7.9, "mean_absolute_difference_in_changes_between_members_as_percent_of_their_mean_size": 72.3}, "PBEsol against r²SCAN+rVV10": {"on_each_member's_sign": {"agree": 4, "disagree": 0}, "on_each_pair's_order": {"agree": 6, "disagree": 0}, "mean_difference": 0.62, "mean_absolute_difference_as_percent_of_the_mean_size": 5.1, "mean_absolute_difference_in_changes_between_members_as_percent_of_their_mean_size": 3.4}, "LDA against r²SCAN+rVV10": {"on_each_member's_sign": {"agree": 4, "disagree": 0}, "on_each_pair's_order": {"agree": 6, "disagree": 0}, "mean_difference": 0.105, "mean_absolute_difference_as_percent_of_the_mean_size": 1.2, "mean_absolute_difference_in_changes_between_members_as_percent_of_their_mean_size": 5.5}, "HSE06 against r²SCAN+rVV10": {"on_each_member's_sign": {"agree": 4, "disagree": 0}, "on_each_pair's_order": {"agree": 6, "disagree": 0}, "mean_difference": -0.14, "mean_absolute_difference_as_percent_of_the_mean_size": 4.4, "mean_absolute_difference_in_changes_between_members_as_percent_of_their_mean_size": 30.9}}}, {"quantity": "the wurtzite phase's e33, in C/m²", "methods_and_checks": ["DFT, for one domain at 0 K, from structures that the learned potential PET-MAD proposed. Each functional has its own relaxations. This quantity wasn't checked against measurements in GaN."], "members": [{"member": "n = 0 (Ga48N48)", "r²SCAN+rVV10": 0.79, "r²SCAN": 0.73, "PBEsol": 0.75, "LDA": 0.81, "HSE06": 0.77}, {"member": "n = 2 (Ga44Sr2Si2N48)", "r²SCAN+rVV10": 0.77, "r²SCAN": 0.71, "PBEsol": 0.73, "LDA": 0.8, "HSE06": 0.75}, {"member": "n = 4 (Ga40Sr4Si4N48)", "r²SCAN+rVV10": 1.01, "r²SCAN": 0.88, "PBEsol": 0.95, "LDA": 1.02, "HSE06": 0.8}, {"member": "n = 8 (Ga32Sr8Si8N48)", "note": "No value in r²SCAN+rVV10. It had 1 of its 24 columns turn over."}, {"member": "n = 12 (Ga24Sr12Si12N48)", "r²SCAN+rVV10": 0.36, "r²SCAN": -0.5, "PBEsol": 0.59, "LDA": 0.65, "HSE06": -0.09}], "agreement": {"margin": 0.015, "all methods": {"on_each_member's_sign": {"agree": 3, "disagree": 1}, "on_each_pair's_order": {"agree": 5, "disagree": 0, "too_close_to_tell": 1}}, "r²SCAN against r²SCAN+rVV10": {"on_each_member's_sign": {"agree": 3, "disagree": 1}, "on_each_pair's_order": {"agree": 6, "disagree": 0}, "mean_difference": -0.278, "mean_absolute_difference_as_percent_of_the_mean_size": 37.9, "mean_absolute_difference_in_changes_between_members_as_percent_of_their_mean_size": 125.4}, "PBEsol against r²SCAN+rVV10": {"on_each_member's_sign": {"agree": 4, "disagree": 0}, "on_each_pair's_order": {"agree": 6, "disagree": 0}, "mean_difference": 0.0225, "mean_absolute_difference_as_percent_of_the_mean_size": 12.6, "mean_absolute_difference_in_changes_between_members_as_percent_of_their_mean_size": 44.2}, "LDA against r²SCAN+rVV10": {"on_each_member's_sign": {"agree": 4, "disagree": 0}, "on_each_pair's_order": {"agree": 5, "disagree": 0, "too_close_to_tell": 1}, "mean_difference": 0.0875, "mean_absolute_difference_as_percent_of_the_mean_size": 11.9, "mean_absolute_difference_in_changes_between_members_as_percent_of_their_mean_size": 43.1}, "HSE06 against r²SCAN+rVV10": {"on_each_member's_sign": {"agree": 3, "disagree": 1}, "on_each_pair's_order": {"agree": 6, "disagree": 0}, "mean_difference": -0.175, "mean_absolute_difference_as_percent_of_the_mean_size": 23.9, "mean_absolute_difference_in_changes_between_members_as_percent_of_their_mean_size": 75.1}}}, {"quantity": "the wurtzite phase's d33 with its plane clamped, in pm/V", "methods_and_checks": ["DFT, for one domain at 0 K, from structures that the learned potential PET-MAD proposed. Each functional has its own relaxations. This quantity wasn't checked against measurements in GaN."], "members": [{"member": "n = 0 (Ga48N48)", "r²SCAN+rVV10": 1.96, "r²SCAN": 1.82, "PBEsol": 1.96, "LDA": 1.98, "HSE06": 1.92}, {"member": "n = 2 (Ga44Sr2Si2N48)", "r²SCAN+rVV10": 2.06, "r²SCAN": 1.92, "PBEsol": 2.09, "LDA": 2.12, "HSE06": 2.02}, {"member": "n = 4 (Ga40Sr4Si4N48)", "r²SCAN+rVV10": 3.13, "r²SCAN": 2.75, "PBEsol": 3.14, "LDA": 3.13, "HSE06": 2.44}, {"member": "n = 8 (Ga32Sr8Si8N48)", "note": "No value in r²SCAN+rVV10. It had 1 of its 24 columns turn over."}, {"member": "n = 12 (Ga24Sr12Si12N48)", "r²SCAN+rVV10": 1.41, "r²SCAN": -2.24, "PBEsol": 2.45, "LDA": 2.52, "HSE06": -0.43}], "agreement": {"margin": 0.05, "all methods": {"on_each_member's_sign": {"agree": 3, "disagree": 1}, "on_each_pair's_order": {"agree": 4, "disagree": 2}}, "r²SCAN against r²SCAN+rVV10": {"on_each_member's_sign": {"agree": 3, "disagree": 1}, "on_each_pair's_order": {"agree": 6, "disagree": 0}, "mean_difference": -1.08, "mean_absolute_difference_as_percent_of_the_mean_size": 50.4, "mean_absolute_difference_in_changes_between_members_as_percent_of_their_mean_size": 204.8}, "PBEsol against r²SCAN+rVV10": {"on_each_member's_sign": {"agree": 4, "disagree": 0}, "on_each_pair's_order": {"agree": 4, "disagree": 2}, "mean_difference": 0.27, "mean_absolute_difference_as_percent_of_the_mean_size": 12.6, "mean_absolute_difference_in_changes_between_members_as_percent_of_their_mean_size": 59.7}, "LDA against r²SCAN+rVV10": {"on_each_member's_sign": {"agree": 4, "disagree": 0}, "on_each_pair's_order": {"agree": 4, "disagree": 2}, "mean_difference": 0.298, "mean_absolute_difference_as_percent_of_the_mean_size": 13.9, "mean_absolute_difference_in_changes_between_members_as_percent_of_their_mean_size": 64.1}, "HSE06 against r²SCAN+rVV10": {"on_each_member's_sign": {"agree": 3, "disagree": 1}, "on_each_pair's_order": {"agree": 6, "disagree": 0}, "mean_difference": -0.652, "mean_absolute_difference_as_percent_of_the_mean_size": 30.5, "mean_absolute_difference_in_changes_between_members_as_percent_of_their_mean_size": 115.0}}}, {"quantity": "the wurtzite phase's thickness coupling kt², in %", "methods_and_checks": ["DFT, for one domain at 0 K, from structures that the learned potential PET-MAD proposed. Each functional has its own relaxations. This quantity wasn't checked against measurements in GaN."], "members": [{"member": "n = 0 (Ga48N48)", "r²SCAN+rVV10": 1.6, "r²SCAN": 1.4, "PBEsol": 1.5, "LDA": 1.7, "HSE06": 1.6}, {"member": "n = 2 (Ga44Sr2Si2N48)", "r²SCAN+rVV10": 1.6, "r²SCAN": 1.4, "PBEsol": 1.5, "LDA": 1.7, "HSE06": 1.6}, {"member": "n = 4 (Ga40Sr4Si4N48)", "r²SCAN+rVV10": 2.8, "r²SCAN": 2.2, "PBEsol": 2.5, "LDA": 2.8, "HSE06": 1.9}, {"member": "n = 8 (Ga32Sr8Si8N48)", "note": "No value in r²SCAN+rVV10. It had 1 of its 24 columns turn over."}, {"member": "n = 12 (Ga24Sr12Si12N48)", "r²SCAN+rVV10": 0.4, "r²SCAN": 0.7, "PBEsol": 1.0, "LDA": 1.2, "HSE06": 0.0}], "agreement": {"margin": 0.15, "all methods": {"on_each_member's_sign": {"agree": 3, "disagree": 0, "too_close_to_tell": 1}, "on_each_pair's_order": {"agree": 5, "disagree": 0, "too_close_to_tell": 1}}, "r²SCAN against r²SCAN+rVV10": {"on_each_member's_sign": {"agree": 4, "disagree": 0}, "on_each_pair's_order": {"agree": 5, "disagree": 0, "too_close_to_tell": 1}, "mean_difference": -0.175, "mean_absolute_difference_as_percent_of_the_mean_size": 20.3, "mean_absolute_difference_in_changes_between_members_as_percent_of_their_mean_size": 37.5}, "PBEsol against r²SCAN+rVV10": {"on_each_member's_sign": {"agree": 4, "disagree": 0}, "on_each_pair's_order": {"agree": 5, "disagree": 0, "too_close_to_tell": 1}, "mean_difference": 0.025, "mean_absolute_difference_as_percent_of_the_mean_size": 17.2, "mean_absolute_difference_in_changes_between_members_as_percent_of_their_mean_size": 37.5}, "LDA against r²SCAN+rVV10": {"on_each_member's_sign": {"agree": 4, "disagree": 0}, "on_each_pair's_order": {"agree": 5, "disagree": 0, "too_close_to_tell": 1}, "mean_difference": 0.25, "mean_absolute_difference_as_percent_of_the_mean_size": 15.6, "mean_absolute_difference_in_changes_between_members_as_percent_of_their_mean_size": 33.3}, "HSE06 against r²SCAN+rVV10": {"on_each_member's_sign": {"agree": 3, "disagree": 0, "too_close_to_tell": 1}, "on_each_pair's_order": {"agree": 5, "disagree": 0, "too_close_to_tell": 1}, "mean_difference": -0.325, "mean_absolute_difference_as_percent_of_the_mean_size": 20.3, "mean_absolute_difference_in_changes_between_members_as_percent_of_their_mean_size": 43.1}}}, {"quantity": "the wurtzite phase's C33, in GPa", "methods_and_checks": ["DFT, for one domain at 0 K, from structures that the learned potential PET-MAD proposed. Each functional has its own relaxations. Against measurements, the stiffness of stress-free cells in r²SCAN+rVV10 had errors of −2 to +5% (5 values) in GaN."], "members": [{"member": "n = 0 (Ga48N48)", "r²SCAN+rVV10": 404.0, "r²SCAN": 399.0, "PBEsol": 382.0, "LDA": 409.0, "HSE06": 401.0}, {"member": "n = 2 (Ga44Sr2Si2N48)", "r²SCAN+rVV10": 372.0, "r²SCAN": 368.0, "PBEsol": 351.0, "LDA": 376.0, "HSE06": 371.0}, {"member": "n = 4 (Ga40Sr4Si4N48)", "r²SCAN+rVV10": 321.0, "r²SCAN": 318.0, "PBEsol": 304.0, "LDA": 327.0, "HSE06": 327.0}, {"member": "n = 8 (Ga32Sr8Si8N48)", "note": "No value in r²SCAN+rVV10. It had 1 of its 24 columns turn over."}, {"member": "n = 12 (Ga24Sr12Si12N48)", "r²SCAN+rVV10": 254.0, "r²SCAN": 225.0, "PBEsol": 241.0, "LDA": 257.0, "HSE06": 216.0}], "agreement": {"margin": 1.5, "all methods": {"on_each_member's_sign": {"agree": 4, "disagree": 0}, "on_each_pair's_order": {"agree": 6, "disagree": 0}}, "r²SCAN against r²SCAN+rVV10": {"on_each_member's_sign": {"agree": 4, "disagree": 0}, "on_each_pair's_order": {"agree": 6, "disagree": 0}, "mean_difference": -10.2, "mean_absolute_difference_as_percent_of_the_mean_size": 3.0, "mean_absolute_difference_in_changes_between_members_as_percent_of_their_mean_size": 15.8}, "PBEsol against r²SCAN+rVV10": {"on_each_member's_sign": {"agree": 4, "disagree": 0}, "on_each_pair's_order": {"agree": 6, "disagree": 0}, "mean_difference": -18.2, "mean_absolute_difference_as_percent_of_the_mean_size": 5.4, "mean_absolute_difference_in_changes_between_members_as_percent_of_their_mean_size": 6.2}, "LDA against r²SCAN+rVV10": {"on_each_member's_sign": {"agree": 4, "disagree": 0}, "on_each_pair's_order": {"agree": 6, "disagree": 0}, "mean_difference": 4.5, "mean_absolute_difference_as_percent_of_the_mean_size": 1.3, "mean_absolute_difference_in_changes_between_members_as_percent_of_their_mean_size": 2.0}, "HSE06 against r²SCAN+rVV10": {"on_each_member's_sign": {"agree": 4, "disagree": 0}, "on_each_pair's_order": {"agree": 6, "disagree": 0}, "mean_difference": -9.0, "mean_absolute_difference_as_percent_of_the_mean_size": 3.6, "mean_absolute_difference_in_changes_between_members_as_percent_of_their_mean_size": 26.7}}}]}